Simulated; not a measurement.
{"formula": "Zr3Pd12In", "space_group": "P4/mmm", "property": "Bader charges", "method": {"name": "r²SCAN, with Bader's analysis of the density", "program": "our DFT code", "known_error": "In our tests on over 100 crystals, our DFT code's and VASP's mean charges of an element differed by 0.01 e in the median, and by about 0.3 e at most, in perchlorates, where our DFT code's match a calculation with all the electrons."}, "notes": ["Sites are numbered by element in the order of the structure's list, and are given only where an element's atoms differ by 0.05 e or more.", "A Bader charge is not an oxidation state: in a salt it's usually smaller, and in an alloy it also counts how the atoms share the space.", "Our own script averages the atoms' charges, and gives any maximum of the density on a bond between two like atoms of a non-metal or metalloid to those atoms.", "Electrons between the atoms, as in an electride, count as an atom's unless the density has a maximum there."], "structure": {"cell": {"a": 3.999, "c": 15.989}, "sites": [["Zr", "1a", 0, 0, 0], ["Zr", "2g", 0, 0, 0.2533], ["Pd", "1c", 0.5, 0.5, 0], ["Pd", "1d", 0.5, 0.5, 0.5], ["Pd", "2h", 0.5, 0.5, 0.2484], ["Pd", "4i", 0, 0.5, 0.1242], ["Pd", "4i", 0, 0.5, 0.3725], ["In", "1b", 0, 0, 0.5]], "relaxed_in": "r²SCAN", "starting_structure": "a calculated one from the Alexandria database"}, "values": {"mean_charges_e": {"Zr": 1.81, "Pd": -0.52, "In": 0.81}, "charges_of_unlike_sites_e": {"Pd1": -0.59, "Pd2": -0.33, "Pd3": -0.57, "Pd4": -0.58, "Pd5": -0.46}, "mean_basin_volumes_Å3": {"Zr": 12.4, "Pd": 17.0, "In": 14.9}}, "ground_state": {"method": "r²SCAN", "program": "our DFT code", "energy_above_hull_meV_per_atom": 0, "magnetic_order": "none"}, "run_times": {"this_property": ["Our DFT code, r²SCAN single point with Bader charges (16 atoms, 864 k-points): 29 s on 16 vCPUs (Intel Xeon)."]}}